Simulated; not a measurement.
{"formula": "BaRhSn", "space_group": "P2_1/c", "property": "orbital make-up of the electronic states", "method": {"name": "r²SCAN, with Löwdin's projections of the states", "program": "our DFT code", "known_error": "In our tests on 61 crystals, our DFT code and VASP agreed within 0.05 eV on a centre and 1 point on a share nine times in ten, but another choice of orbitals often changes a share by 10 to 60% of itself, and typically moves a centre by 0.1 eV, or by 0.3 for an early metal's d and 0.7 for a metal's p."}, "notes": ["Our DFT code projects the states on free atoms' orbitals, made orthogonal by Löwdin's method, and our own script averages over energy, so counts and shares are approximate.", "A shell's centre is the mean energy of the middle 80% of its filled states, over all its element's atoms, and its marks are the means around their 10% and 90% points. Its count includes its share of the bonds, so a formally empty shell has one too.", "Energies are from the Fermi level, and states are counted down to −12 eV, or −17 for Ba 5p, Sn 5s and Sn 5p. A shell may have gaps between its marks, so its centre is a mean and needn't be a level. Weight in a distant band can pull a mark far out, and the centre too.", "Densities of states are of both spins, and are converged to about 5%, except beside narrow peaks and in dips. Those at the Fermi level are averaged over about 0.1 eV, so beside a steep edge they take in its tail.", "The rest of the states lies in shells that aren't named, such as most elements' outer s, or in no orbital, as between the atoms. Most metals' empty p shells aren't projected on, so their neighbours' counts and shares take in part of that weight.", "The empty d shell of Ba is projected on for the shares, and not for the counts.", "The d shell of Ba is wide enough to take in part of the neighbours' states, so its weight at the Fermi level can be too high.", "These states are calculated without spin–orbit coupling, which would split Ba 5p and Sn 5p."], "values": {"filled_shells": {"Ba 5p": {"electrons_per_atom": 6.0, "centre_eV": -13.64, "lower_mark_eV": -13.9, "upper_mark_eV": -13.4}, "Rh 4d": {"electrons_per_atom": 8.7, "centre_eV": -1.92, "lower_mark_eV": -3.2, "upper_mark_eV": -1.0}, "Sn 5s": {"electrons_per_atom": 1.6, "centre_eV": -7.34, "lower_mark_eV": -7.9, "upper_mark_eV": -4.5}, "Sn 5p": {"electrons_per_atom": 3.1, "centre_eV": -2.11, "lower_mark_eV": -3.8, "upper_mark_eV": -0.3}}, "states_at_the_fermi_level_per_eV_per_atom": 0.51, "mean_states_per_eV_per_atom_in_ranges_from_the_fermi_level": {"−1.5 to 0 eV": 0.95, "−0.3 to 0 eV": 0.62, "0 to 0.3 eV": 0.55, "0 to 1.5 eV": 0.46}, "shares_at_the_fermi_level_percent": {"Sn 5p": 38, "Rh 4d": 32, "Ba 5d": 20, "Sn 5s": 2, "the rest": 8}, "states_at_the_fermi_level_per_eV_per_atom_of_its_element": {"Ba 5d": 0.31, "Rh 4d": 0.49, "Sn 5s": 0.033, "Sn 5p": 0.59}}, "structure": {"cell": {"a": 6.767, "b": 7.179, "c": 8.655, "beta": 123.21}, "sites": [["Ba", "4e", 0.2026, 0.1395, 0.4153], ["Rh", "4e", 0.3779, 0.6126, 0.3297], ["Sn", "4e", 0.2983, 0.6343, 0.5916]], "relaxed_in": "r²SCAN", "starting_structure": "a calculated one from the Open Quantum Materials Database"}, "ground_state": {"method": "r²SCAN", "program": "our DFT code", "energy_above_hull_meV_per_atom": 0, "magnetic_order": "none"}, "notes_on_the_results": {"notes": ["Within 1.5 eV of the Fermi level the density of states, per eV and atom and averaged over about 0.1 eV, is highest (2.42) at the lower end of that range. Within 1.5 eV of the Fermi level it is lowest (0.30) at +0.90 eV."]}, "run_times": {"this_property": ["Our DFT code, r²SCAN single point with density of states, 2 runs (12 atoms, 150 k-points, 810-point k-mesh for the density of states): 54 to 68 s each on 16 vCPUs (AMD EPYC).", "Of these, the runs added for the analysis of the shells (methods run: r²SCAN) used 14 vCPU-minutes.", "Of these, the runs added for the analysis of the Fermi level (methods run: r²SCAN) used 18 vCPU-minutes.", "A calculation may also rest on runs that weren't added for it."]}}